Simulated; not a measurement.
{"formula": "Y2AuSi", "space_group": "P2_1/m", "property": "orbital make-up of the electronic states", "method": {"name": "r²SCAN, with Löwdin's projections of the states", "program": "our DFT code", "known_error": "In our tests on 61 crystals, our DFT code and VASP agreed within 0.05 eV on a centre and 1 point on a share nine times in ten, but another choice of orbitals often changes a share by 10 to 60% of itself, and typically moves a centre by 0.1 eV, or by 0.3 for an early metal's d and 0.7 for a metal's p."}, "notes": ["Our DFT code projects the states on free atoms' orbitals, made orthogonal by Löwdin's method, and our own script averages over energy, so counts and shares are approximate.", "A shell's centre is the mean energy of the middle 80% of its filled states, over all its element's atoms, and its marks are the means around their 10% and 90% points. Its count includes its share of the bonds, so a formally empty shell has one too.", "Energies are from the Fermi level, and states are counted down to −12 eV, or −17 for Y 4d and Si 3p. A shell may have gaps between its marks, so its centre is a mean and needn't be a level. Weight in a distant band can pull a mark far out, and the centre too.", "Densities of states are of both spins, and are converged to about 5%, except beside narrow peaks and in dips. Those at the Fermi level are averaged over about 0.1 eV, so beside a steep edge they take in its tail.", "The rest of the states lies in shells that aren't named, such as most elements' outer s, or in no orbital, as between the atoms. Most metals' empty p shells aren't projected on, so their neighbours' counts and shares take in part of that weight.", "The d shell of Y is wide enough to take in part of the neighbours' states, so its weight in the filled states and at the Fermi level can be too high.", "These states are calculated without spin–orbit coupling, which would split Au 5d."], "structure": {"cell": {"a": 5.807, "b": 4.232, "c": 8.125, "beta": 110.52}, "sites": [["Y", "2e", 0.217, 0.25, 0.4272], ["Y", "2e", 0.2206, 0.25, 0.9307], ["Au", "2e", 0.6602, 0.25, 0.7898], ["Si", "2e", 0.6588, 0.25, 0.2898]], "relaxed_in": "r²SCAN", "starting_structure": "a calculated one from the Alexandria database"}, "values": {"filled_shells": {"Y 4d": {"electrons_per_atom": 2.0, "centre_eV": -2.34, "lower_mark_eV": -6.2, "upper_mark_eV": -0.2}, "Au 5d": {"electrons_per_atom": 9.5, "centre_eV": -5.34, "lower_mark_eV": -5.7, "upper_mark_eV": -4.5}, "Si 3p": {"electrons_per_atom": 3.4, "centre_eV": -2.28, "lower_mark_eV": -5.5, "upper_mark_eV": -0.9}}, "states_at_the_fermi_level_per_eV_per_atom": 0.75, "mean_states_per_eV_per_atom_in_ranges_from_the_fermi_level": {"−1.5 to 0 eV": 0.61, "−0.3 to 0 eV": 0.67, "0 to 0.3 eV": 0.89, "0 to 1.5 eV": 0.68}, "shares_at_the_fermi_level_percent": {"Y 4d": 73, "Si 3p": 6, "Au 5d": 2, "the rest": 18}, "states_at_the_fermi_level_per_eV_per_atom_of_its_element": {"Y 4d": 1.1, "Au 5d": 0.066, "Si 3p": 0.19}}, "ground_state": {"method": "r²SCAN", "program": "our DFT code", "energy_above_hull_meV_per_atom": 43, "magnetic_order": "none"}, "notes_on_the_results": {"notes": ["Within 1.5 eV of the Fermi level the density of states, per eV and atom and averaged over about 0.1 eV, is highest (1.09) at −1.40 eV. It stays above half of that from −2.18 to −0.83 eV, which reaches beyond those 1.5 eV. Within 1.5 eV of the Fermi level it is lowest (0.18) at −0.55 eV."]}, "run_times": {"this_property": ["Our DFT code, r²SCAN single point with density of states (8 atoms, 315 k-points, 1,728-point k-mesh for the density of states): 33 s on 16 vCPUs (Intel Xeon)."]}}